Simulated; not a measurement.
{"formula": "Zr5Co", "space_group": "Cm", "property": "Bader charges", "method": {"name": "r²SCAN, with Bader's analysis of the density", "program": "our DFT code", "known_error": "In our tests on over 100 crystals, our DFT code's and VASP's mean charges of an element differed by 0.01 e in the median, and by about 0.3 e at most, in perchlorates, where our DFT code's match a calculation with all the electrons."}, "notes": ["Sites are numbered by element in the order of the structure's list, and are given only where an element's atoms differ by 0.05 e or more.", "A Bader charge is not an oxidation state: in a salt it's usually smaller, and in an alloy it also counts how the atoms share the space.", "Our own script averages the atoms' charges, and gives any maximum of the density on a bond between two like atoms of a non-metal or metalloid to those atoms.", "Electrons between the atoms, as in an electride, count as an atom's unless the density has a maximum there.", "The remaining notes are on the crystal's structure and ground state.", "r²SCAN puts the magnetic metals Cr, Fe and Co too low in energy beside many of their compounds, so one that has been made can seem unstable, most of all where that element is among its competing phases.", "r²SCAN can give a metal moments that are too large, or that the real one lacks, and can choose the wrong order."], "structure": {"cell": {"a": 10.856, "b": 3.204, "c": 7.67, "beta": 108.29}, "sites": [["Zr", "2a", 0, 0, 0], ["Zr", "2a", 0.0423, 0, 0.4142], ["Zr", "2a", 0.2955, 0, 0.1575], ["Zr", "2a", 0.3671, 0, 0.63], ["Zr", "2a", 0.6709, 0, 0.7803], ["Co", "2a", 0.7254, 0, 0.3778]], "relaxed_in": "r²SCAN", "starting_structure": "a calculated one from the Alexandria database"}, "values": {"mean_charges_e": {"Zr": 0.34, "Co": -1.72}, "charges_of_unlike_sites_e": {"Zr1": 0.07, "Zr2": 0.54, "Zr3": 0.41, "Zr4": 0.51, "Zr5": 0.19}, "mean_basin_volumes_Å3": {"Zr": 21.2, "Co": 20.7}}, "ground_state": {"method": "r²SCAN", "program": "our DFT code", "energy_above_hull_meV_per_atom": 86, "magnetic_order": "antiferromagnetic"}, "run_times": {"this_property": ["Our DFT code, r²SCAN single point with Bader charges (12 atoms, 405 k-points, spin-polarised): 3.4 min on 16 vCPUs (AMD EPYC)."]}}